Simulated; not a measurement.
{"formula": "La2GdMg3Ir2Pd", "space_group": "Amm2", "property": "Mössbauer parameters", "of": {"nucleus": "193Ir"}, "method": {"name": "r²SCAN", "program": "dft", "known_error": "These runs use the DFT code's usual PAW data, as the ground state did."}, "notes": ["The hyperfine field rests on the calculated magnetic order, leaves out its orbital and dipolar parts, which can be as large, and isn't given as a value. It has hardly been tested at this nucleus, and may be several times off.", "Spin–orbit coupling is left out, which can move the gradients at and beside Gd and Ir. In our tests it moved some heavy elements' by next to nothing, and Bi's in Bi₂Se₃ by over half.", "The gradients are those of the magnetic state, whose order, uneven filling of the orbitals or slight distortion can give a site a gradient or an asymmetry that the structure's symmetry forbids.", "The remaining notes are on the crystal's structure and ground state.", "r²SCAN can choose the wrong magnetic order in a metal."], "caution": "The crystal's structure or ground state is in some doubt; see the notes after the results.", "structure": {"cell": {"a": 4.102, "b": 13.067, "c": 7.474}, "sites": [["La", "4d", 0, 0.2124, 0], ["Gd", "2a", 0, 0, 0.3696], ["Mg", "2b", 0.5, 0, 0.0336], ["Mg", "4e", 0.5, 0.1174, 0.6643], ["Ir", "4e", 0.5, 0.1626, 0.2872], ["Pd", "2a", 0, 0, 0.7823]], "relaxed_in": "r²SCAN", "starting_structure": "a calculated one from the Open Quantum Materials Database"}, "values": {"sites": {"Ir": {"isomer_shift_mm_per_s": 2.33, "quadrupole_splitting_mm_per_s": 2.73, "Vzz_1e21_V_per_m2": 17.3, "asymmetry": 0.36, "Vzz_axis": "along a", "contact_hyperfine_field_T": null}}}, "ground_state": {"method": "r²SCAN", "program": "dft", "energy_above_hull_meV_per_atom": 3, "magnetic_order": "ferromagnetic", "kind_of_order_is_decided_in_this_method": false}, "notes_on_the_results": {"notes": ["The parameters are for atoms at rest. Velocities are for the γ ray of 73 keV. The splitting has the sign of eQVzz, for the ground level's tabulated quadrupole moment Q of +751 mb (Stone, IAEA, INDC(NDS)-0833, 2021).", "At Ir the calculation gives a contact hyperfine field of −26.5 T, counted as positive along the crystal's net spin moment.", "By Löwdin's projections in the DFT code, Ir's d orbitals hold 8.30 electrons, and dxy + dx²−y² − (dxz + dyz)/2 − dz² is +0.02, with z along the axis of Vzz. These counts move charge from anions to cations, so they compare only between sites with like neighbours, and to about 0.03 electron. A positive imbalance makes Vzz more positive, but uneven p orbitals, which aren't counted, often outweigh it.", "The isomer shift is against Ir metal, from the density at the nucleus by a straight line that is fitted to the measured shifts of 7 sites. So few sites make the known error itself unsure, and five of them are complex ions, which we calculated in salts of our own choice.", "The remaining notes are on the crystal's structure and ground state.", "The magnetic order is undecided, since the lowest states are too close to rank with confidence."]}, "run_times": {"this_property": ["r²SCAN single point with electric field gradients (9 atoms, 1,920 k-points, spin-polarised): 6.6 min on 16 vCPUs (Intel Xeon).", "r²SCAN single point with electric field gradients on a coarser k-mesh as a check (9 atoms, 1,040 k-points, spin-polarised): 2.6 min on 16 vCPUs (Intel Xeon).", "r²SCAN single point (9 atoms, 480 k-points, spin-polarised): 1.9 min on 16 vCPUs (Intel Xeon).", "Together these used 3.0 vCPU-hours."]}}